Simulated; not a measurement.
{"step": "Al(N(CH3)2)3I* → Al(N(CH3)2)3* + I*", "face": "γ-TiAl(110)", "about": "Part of a network of reactions for the thermal atomic layer deposition of TiAl on itself. The slab was cut from the crystal at rev-vdW-DF2's lattice (a = 2.808, c = 4.064 Å), and is 8.4 Å thick, with its lowest 57% of atoms held and Al outermost. Its indices are those of the usual four-atom cell, whose a is √2 times that one. In rev-vdW-DF2 it had the lowest surface energy, by only 1 to 3%, of 8 endings of 5 low-index faces that aren't polar, each in its smallest cell, at chemical potentials midway between those of the film's equilibria with its two neighbouring solids. In rev-vdW-DF2's tests of this slab with Cl, CO and an adatom, a finer k-mesh than the energies' moved an energy of adsorption by up to 0.02 eV (1.3%), a wider cell (where the site was the same) by 0.02 eV (1.4%), and more held layers by 0.09 eV (6.0%), where the percentages are of those energies' mean size. The film is taken to be this form of the crystal, though it may grow in another, or be amorphous. The clean slab has no moment in rev-vdW-DF2, but r²SCAN+rVV10 has a magnetic state that is 5 meV an atom lower, which isn't used.", "method": "Plane-wave PAW DFT in our DFT code. rev-vdW-DF2 made the structures and vibrations, from starts that learned potentials proposed, and r²SCAN+rVV10, optB88-vdW and RPBE are single points on those structures. optB88-vdW is close kin to rev-vdW-DF2, so their agreement shows little, and RPBE has no dispersion, so it binds large fragments too weakly. A star marks what is adsorbed. Each fragment is alone in its cell on a clean face, where a film that grows is crowded and rough. Energies are electronic, with no zero-point energy unless they say so. The slab is Al64Ti48, with its lowest 64 atoms held, in a cell of 1.83 nm² by 27.5 Å, with a dipole correction. Its k-mesh is 2×2 shifted for structures and 2×2 shifted for energies, which are extrapolated from a Gaussian smearing of 0.2 eV. Each energy had a search for lower electronic states. rev-vdW-DF2's also tested for a magnet, and the other methods have spin only where it found one. Wavenumbers are with the slab held still, so by the reduced mass the stretch of a bond to one of its atoms is too low, by up to about half where that atom is much the lighter. Reactants and products are each at their lowest found, and apart, from runs that aren't among those timed here. For a metal complex that any cycle doses, a whole silane, H2, O2, O3 and N2O, that is only among the forms in which it lands from the gas. Atoms count as bonded within 1.22 times the sum of their covalent radii plus 0.1 Å, and hollows of different stacking aren't told apart.", "search": "The learned potential PET-MAD began 18 scans and 40 guesses with the bonds half made, and refined the lowest, which it also tried at 24 other places. Another learned potential climbed from 32 copies of the lowest tops. DFT tried 4 of the lowest paths, and a lower one may exist. Moves between sites and conformers are taken to be faster than the step. One calculator jumped between all these structures, which is the likely cause of any warning on its trajectory's energy.", "known_errors": ["Against 15 barriers of small molecules on Ru, Rh, Ir and NiAl, derived from measurements (three are those of functionals that match molecular beams, one of them RPBE), the mean absolute error was 0.41 eV (46% of the mean size) in rev-vdW-DF2, 0.50 (55%) in r²SCAN+rVV10, 0.35 (39%) in optB88-vdW and 0.16 (18%) in RPBE. On average rev-vdW-DF2 put the 7 from the gas 0.56 eV (77%) too low, the 5 splittings on the surface 0.29 eV (31%) too low and the 3 recombinations 0.28 eV (22%) too high. In rev-vdW-DF2, 29 differences between them of over 0.2 eV (0.87 on average) were 58% off, and 86% had the right sign. So rev-vdW-DF2 missed our pass mark (0.2 eV and 25%, with differences under 50% off and 85% right in sign). RPBE met it. Trends between faces are barely tested. No measured case had a halogen, a precursor or a large ligand, or was on Mo or a silicide.", "In all 26 whole reactions that were checked against tabulated enthalpies (of metal halides, carbonyls and RuO₄), all four methods put the way from the gaseous precursor to the film too far uphill, by a mean 1.6 to 1.9 eV a molecule (47% to 57% of the mean size). Their spread doesn't show this error, and how it's shared among the steps is unknown.", "A random 162 steps were searched again on PET-MAD alone, about three times as hard and from another seed. In rev-vdW-DF2 its top was over 0.1 eV lower (about 14% of a typical barrier) in 24, and that much higher in 11. Only 10 of the lower ones were converged saddles that lead to the products, and those were at most 0.5 eV lower.", "As a test of the program alone, VASP made r²SCAN+rVV10 single points on the same structures for 1099 steps of smaller fragments without spin. Its barriers differed from our DFT code's by a mean 0.004 eV (0.6% of their mean size), and by at most 0.03."], "outcome": "The top is a saddle that was converged on DFT's forces, with a negative curvature along its mode. DFT relaxations from its two sides gave the structures before and after it. Those could stop at 0.05 eV/Å, so either may be a shelf and no true minimum.", "top_above_the_reactants_eV": {"rev-vdW-DF2": 0.84, "r²SCAN+rVV10": 0.89, "optB88-vdW": 0.85, "RPBE": 0.63, "range": "0.26 eV, 32% of their mean size (0.05 eV without RPBE)"}, "reaction_energy_eV": {"rev-vdW-DF2": -0.16, "r²SCAN+rVV10": -0.16, "optB88-vdW": -0.08, "RPBE": -0.33, "range": "0.25 eV, 137% of their mean size (0.08 eV without RPBE)", "signs": "agree"}, "rates": {"about": "By transition-state theory, at kT/h over the highest in free energy of the top and the two sides, with no tunnelling, diffusion or count of equivalent paths. Where two fragments meet, a constant is per site, and is to be multiplied by both coverages. The adsorbate's atoms vibrate harmonically on a rigid slab, with imaginary modes and those under 50 cm⁻¹ raised to that, which understates the entropy of what is loosely bound.", "°C": [200, 300, 400], "forward": {"rev-vdW-DF2_zero_point_change_to_the_top_eV": -0.04, "rev-vdW-DF2_prefactor_over_the_top_at_300_°C_per_s": "2.5e+13", "log10_rate_constant_per_s": {"rev-vdW-DF2": [4.9, 6.4, 7.5], "r²SCAN+rVV10": [4.3, 5.9, 7.1], "optB88-vdW": [4.8, 6.3, 7.4], "RPBE": [7.1, 8.2, 9.0], "range": [2.8, 2.3, 1.9], "range_without_RPBE": [0.6, 0.5, 0.4]}}, "backward": {"rev-vdW-DF2_zero_point_change_to_the_top_eV": 0.03, "rev-vdW-DF2_prefactor_over_the_top_at_300_°C_per_s": "2.3e+12", "log10_rate_constant_per_s": {"rev-vdW-DF2": [1.5, 3.4, 4.7], "r²SCAN+rVV10": [0.9, 2.9, 4.3], "optB88-vdW": [2.2, 4.0, 5.2], "RPBE": [1.8, 3.7, 5.0], "range": [1.3, 1.1, 0.9], "range_without_RPBE": [1.3, 1.1, 0.9]}}}, "in_rev-vdW-DF2": {"apart": {"Al(N(CH3)2)3I*": "Al to 1 Al; N to 1 Al (×3)", "Al(N(CH3)2)3*": "Al to 4 Al and 1 Ti; N to 1 Al (×2)", "I*": "I to 2 Al"}, "along_the_path": {"before": {"eV_against_the_top_on_the_structures_mesh": -0.51, "parting_Al1–I29_Å": 2.66, "bonded": "N to 1 Al (×2); I to 1 Al"}, "top": {"eV_against_the_top_on_the_structures_mesh": 0.0, "parting_Al1–I29_Å": 3.45, "bonded": "Al to 2 Al; N to 1 Al (×2); I to 1 Al"}, "after": {"eV_against_the_top_on_the_structures_mesh": -0.63, "parting_Al1–I29_Å": 4.54, "bonded": "Al to 2 Al and 1 Ti; N to 1 Al (×2); I to 2 Al"}}, "at_the_top": {"bonds_to_the_slab_Å": {"Al1–Al(s)": [3.05, 3.1], "N6–Al(s)": [2.09], "N15–Al(s)": [2.03], "I29–Al(s)": [2.67]}, "own_bonds_Å": {"Al1–N6": 1.93, "C2–N6": 1.49, "N6–C7": 1.49, "Al1–N15": 1.94, "C11–N15": 1.49, "N15–C16": 1.48, "Al1–N24": 1.82, "C20–N24": 1.45, "N24–C25": 1.46}, "bader_charge_e": -1.17, "bader_charges_e": {"Al1": 2.18, "C2": 0.27, "N6": -1.52, "C7": 0.28, "C11": 0.27, "N15": -1.52, "C16": 0.28, "C20": 0.35, "N24": -1.39, "C25": 0.34, "I29": -0.72}, "work_function_eV": {"clean": 4.27, "with_it": 3.86}, "largest_move_of_a_slab_atom_Å": 0.26, "wavenumbers_cm-1": "45i 23 54 60 65 87 95 109 121 139 149 165 184 195 203 207 224 229 235 254 265 277 281 327 351 359 378 401 440 475 526 568 623 872 875 966 1002 1007 1048 1064 1067 1075 1079 1086 1117 1128 1134 1138 1197 1198 1245 1373 1383 1391 1400 1403 1407 1411 1419 1420 1423 1430 1436 1438 1447 1449 1454 1457 1466 2841 2856 2860 2863 2890 2898 2902 2908 2953 2960 2961 2965 3004 3010 3014 3027 3029 3047", "structure_Å": "Al1 0.00 0.00 2.74; C2 2.12 -1.88 2.76; H3 2.74 -1.10 2.32; H4 2.21 -1.84 3.86; H5 2.51 -2.87 2.44; N6 0.70 -1.75 2.33; C7 -0.04 -2.92 2.86; H8 0.47 -3.85 2.55; H9 -0.10 -2.91 3.96; H10 -1.06 -2.96 2.45; C11 -2.76 -0.79 2.87; H12 -3.81 -0.53 2.66; H13 -2.58 -1.79 2.46; H14 -2.61 -0.81 3.97; N15 -1.87 0.21 2.23; C16 -2.34 1.54 2.70; H17 -2.32 1.59 3.80; H18 -1.73 2.35 2.27; H19 -3.39 1.70 2.37; C20 0.72 -0.33 5.50; H21 0.64 -1.40 5.27; H22 0.22 -0.18 6.48; H23 1.79 -0.08 5.65; N24 0.08 0.49 4.48; C25 0.05 1.88 4.94; H26 -0.29 2.56 4.15; H27 1.05 2.23 5.25; H28 -0.63 1.99 5.81; I29 2.91 1.85 2.83; Al(s) -1.80 0.03 0.21; Al(s) 0.57 -1.66 0.25; Al(s) 2.87 1.61 0.17"}}, "notes": ["Whatever has over nine atoms other than H is in a wider cell than the rest. Each energy is taken against its own cell's clean slab."], "run_times": ["a search for a fragment's poses with the learned potential PET-MAD (141 atoms): 1,510 s on 16 vCPUs (AMD EPYC).", "a search for a step's saddles with the learned potential PET-MAD (141 atoms): 1,766 s on 16 vCPUs (Intel Xeon).", "rev-vdW-DF2 search for a saddle and its ends in our DFT code, with the learned potential PET-MAD choosing the steps, 2 runs (141 atoms): 848 to 1,995 s each on 16 vCPUs (AMD EPYC, Intel Xeon).", "rev-vdW-DF2 relaxation of a slab in our DFT code (112 atoms): 58 s on 16 vCPUs (AMD EPYC).", "rev-vdW-DF2 single point on a slab in our DFT code, with a search for lower electronic states, 3 runs (112 to 141 atoms): 32 to 617 s each on 16 vCPUs (AMD EPYC).", "r²SCAN+rVV10 single point on a slab in our DFT code, with a search for lower electronic states, 2 runs (112 to 141 atoms): 96 to 204 s each on 16 vCPUs (AMD EPYC).", "optB88-vdW single point on a slab in our DFT code, with a search for lower electronic states, 2 runs (112 to 141 atoms): 53 to 82 s each on 16 vCPUs (AMD EPYC, Intel Xeon).", "RPBE single point on a slab in our DFT code, with a search for lower electronic states, 2 runs (112 to 141 atoms): 35 to 63 s each on 16 vCPUs (AMD EPYC).", "searches for saddles and their ends with a learned potential, and not DFT (141 atoms): 52 s on one shared H100.", "rev-vdW-DF2 force constants of an adsorbate by finite differences in our DFT code, 5 runs (141 atoms): 1,084 to 5,105 s each on 16 vCPUs (AMD EPYC, Intel Xeon)."]}